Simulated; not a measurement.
{"formula": "Mg6Sn5Bi", "space_group": "Immm", "property": "optical response and colour of a metal", "method": {"name": "r²SCAN", "program": "dft", "known_error": "In our tests on 21 metals, its reflectance near 633 nm missed the measured one by 4 percentage points in the median, but by 19 to 28 in copper, TiN and AuAl₂, and in an earlier test by 38 in VN."}, "notes": ["The spectrum is that of independent particles, without local fields or spin–orbit coupling. The free electrons' damping isn't calculated, but taken as 0.1 eV. The transitions between bands are smeared by 0.1 eV, and their lifetimes, which would smooth peaks and dips, are left out.", "A reflectance is a flat surface's at normal incidence, and the colour is that of its mirror reflection in daylight. They and ε are means over polarisations. The film is free-standing and has that mean ε, and the sunlight is AM1.5G. The sphere is far smaller than the wavelength, and a value for a range is a mean over photon energy. The dip is the lowest clear local minimum from 390 to 750 nm, and its place is only rough.", "The lowest plasmon is taken as the first energy at which ε₁ rises through zero with an ε₂ under 2, or under 5 if that zero is sharp. The strongest peak of energy loss can lie far higher. Over 8 eV ε₁ often grazes zero, so the plasmon can be many eV wide, and another zero could have counted. Its energy hasn't been tested against measurement.", "The remaining notes are on the crystal's structure and ground state.", "r²SCAN puts grey tin, the reference for Sn, about 0.1 eV per atom too far below white tin, the metal (against the real difference in Mehl et al., arXiv:2010.07168). So a metal's formation energy can be about 0.1 eV too high for each Sn atom, as our fit to measured intermetallics also finds, with a wide scatter. That changes its energy above the hull only where elemental Sn is a competing phase."], "values": {"unscreened_plasma_energy_of_free_electrons_eV": 8.6, "least_unscreened_plasma_energy_over_polarisations_eV": 6.86, "polarisation_of_plasmon_and_onset": "along c", "lowest_plasmon_eV": 12.81, "interband_onset_eV": null, "reflectance_percent": {"450 nm": 70, "550 nm": 67, "633 nm": 71, "650 nm": 72}, "permittivity_at_633_nm": {"ε1": -7.2, "ε2": 11}, "dip_in_reflectance": {"wavelength_nm": 570, "reflectance_percent": 66}, "interband_ε2": {"0.5 eV": 82, "0.75 eV": 24, "1 eV": 11, "1.25 eV": 6.2, "1.5 eV": 4.7, "2 eV": 11, "3 eV": 14, "5 eV": 2.7}, "plasmonic_quality_−ε1/ε2_at_633_nm": 0.68, "colour_CIELAB": {"L*": 86, "a*": 0, "b*": -1, "C*": 1}, "sunlight_absorbed_by_an_opaque_piece_percent": 20, "daylight_through_a_10_nm_film_percent": 21, "width_of_hyperbolic_range_eV": 0.0, "absorption_of_a_small_sphere_in_water_um2_per_um3": {"400 to 700 nm": 11, "700 to 1350 nm": 3.3}, "mean_interband_ε2_from_800_to_2500_nm": 19}, "structure": {"cell": {"a": 4.641, "b": 8.497, "c": 14.62}, "sites": [["Mg", "4g", 0, 0.2452, 0], ["Mg", "8l", 0, 0.2504, 0.3321], ["Sn", "2b", 0, 0.5, 0.5], ["Sn", "4i", 0, 0, 0.1648], ["Sn", "4j", 0.5, 0, 0.3259], ["Bi", "2c", 0.5, 0.5, 0]], "relaxed_in": "r²SCAN", "starting_structure": "a calculated one from the Alexandria database"}, "ground_state": {"method": "r²SCAN", "program": "dft", "energy_above_hull_meV_per_atom": 142, "magnetic_order": "none"}, "notes_on_the_results": {"notes": ["The free electrons' plasma energy is 8.60 eV (9.0 along a, 6.9 along b and 9.7 along c). The plasmon is given for light polarised along c, where the crystal conducts best. With the transitions between bands, the lowest plasmon lies at 12.81 eV, where that polarisation's ε₁ rises through zero and ε₂, with the free electrons' part, is 0.21.", "Up to 8 eV, the mean ε₂ of the transitions between bands has local peaks of 23 at 2.3 eV and 15 at 3.2 eV. For light polarised along c, the ε₂ of the transitions between bands is already over 1 at 0.3 eV, the lowest energy that is looked at, so no onset is given. A clear window, in which it stays under 1 just above the plasmon, is looked for only where the plasmon lies under 5 eV.", "At 633 nm, by axis, ε is −16 + 6.3i along a, 14 + 16i along b and −20 + 9.8i along c. Depending on the polarisation, it reflects 85% along a, 45% along b and 83% along c, a contrast of 39 points by the unrounded values.", "Between 0.5 and 5 eV, a small sphere of it in water absorbs with its most prominent peak at 1.57 eV, where its cross-section for each volume is 8.5 μm² per μm³ and ε is −3.6 + 7.1i for the polarisation that absorbs most. By 5 eV that cross-section has risen further, to 68. The sphere's plasmon needs ε₁ near −3.5 and a small ε₂.", "From 1.65 eV to 2.26 eV, ε₁ is negative for one polarisation and positive for another, and that is the widest of several such stretches. But to count as hyperbolic it has to be larger in size than ε₂ in both, and no such range is 0.05 eV wide. Within that stretch it comes nearest at 1.92 eV, where ε is −18 + 5.7i along a, 12 + 14i along b and −21 + 9.1i along c."]}, "run_times": {"this_property": ["r²SCAN single point with independent-particle optics (12 atoms, 225 k-points, 157 bands, k·p interpolation between the k-points): 3.1 min on 4 vCPUs (AMD EPYC)."]}}